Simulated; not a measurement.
{"formula": "MnAl3", "space_group": "P4_2/mnm", "property": "relaxed structure and formation energy", "method": {"name": "r²SCAN", "program": "dft", "known_error": "On magnetic metals in our tests, it missed measured formation enthalpies by 0.08 eV per atom and volumes by 2% on average. Its competing phases and elements may have used one too. Put on one zero, their energies agreed within 0.13 meV per atom in nine of ten, but about one magnetic run in fifty ended in another state."}, "notes": ["A learned potential took the relaxation's first steps, and DFT finished it. No distortion of lower symmetry was looked for, except any that an order of spins or orbitals brings, so the crystal may be unstable against one.", "The hull is built from a list of measured and predicted phases of these elements, in the same method. Most of those were relaxed by a learned potential and then loosely by DFT, which in a few left the potential's cell as it was.", "In our tests the cohesive energies of 22 transition metals missed by 0.4 eV per atom on average, and a compound carries its elements' errors in proportion.", "The states at the Fermi level are averaged over about 0.1 eV.", "A label such as Al1 counts that element's sites, in the structure's order.", "The formation energy is relative to antiferromagnetic δ-Mn (lower in r²SCAN than its usual form) and fcc Al.", "r²SCAN can give a metal moments that are too large, or that the real one lacks, and can choose the wrong order."], "values": {"formation_energy_eV_per_atom": -0.133, "energy_above_hull_meV_per_atom": 90, "cohesive_energy_eV_per_atom": 3.63, "band_gap_eV": 0.0, "states_at_fermi_level_per_eV_per_atom": 0.1, "unenhanced_sommerfeld_coefficient_mJ_per_K2_per_mol_of_atoms": 0.23, "density_g_per_cm3": 3.47, "volume_Å3_per_atom": 16.25, "magnetic_order": "antiferromagnetic", "kind_of_order_is_decided_in_this_method": true, "net_moment_μB_per_formula_unit": 0.0, "dimensions_of_bonding": 3, "is_polar": false, "nearest_neighbours_Å": {"Mn–Al": 2.43}, "neighbours": {"Mn": "8 Al (2 at 2.43, 2 at 2.44 and 4 at 2.49 Å) and 1 Mn at 2.52 Å", "Al1": "2 Mn at 2.44 Å (180° apart) and 8 Al (4 at 2.84 and 4 at 2.90 Å)", "Al2": "3 Mn (1 at 2.43 and 2 at 2.49 Å) and 5 Al (2 at 2.84, 2 at 2.90 and 1 at 2.92 Å)"}, "lowest_mixture_of_other_formulas": [{"formula": "Mn3Al10", "space_group": "P6_3/mmc", "share_of_atoms": 0.867, "formation_energy_eV_per_atom": -0.214, "structure_is_from": "the Materials Project"}, {"formula": "Mn3Al5", "space_group": "I4/mmm", "share_of_atoms": 0.133, "formation_energy_eV_per_atom": -0.283, "structure_is_from": "Alexandria"}], "energy_above_that_mixture_meV_per_atom": 90}, "measured": ["Measured on MnAl3 (phase not stated): band gap 0 eV (metallic, no gap).", "Measured on MnAl3 (phase not stated): density 3.896 g/cm³ (X-ray).", "Measured on MnAl3 (phase not stated): formation enthalpy -15.3 kcal/mol, or -0.166 eV/atom (298 K).", "Measured on MnAl3 (phase not stated): formation enthalpy -15.3 kcal/mol (298 K)."], "structure": {"cell": {"a": 6.334, "c": 6.48}, "sites": [["Mn", "4f", 0.1405, 0.1405, 0], ["Al", "4c", 0, 0.5, 0], ["Al", "8j", 0.3372, 0.3372, 0.2575]], "relaxed_in": "r²SCAN", "before_relaxation": {"source": "a calculated one from the Alexandria database", "space_group": "P4_2/mnm", "cell": {"a": 6.251, "c": 6.665}, "sites": [["Mn", "4f", 0.1393, 0.1393, 0], ["Al", "4c", 0, 0.5, 0], ["Al", "8j", 0.3356, 0.3356, 0.2554]]}}, "notes_on_the_results": {"notes": ["Another structure of this formula, one built by analogy with a form of CrAl₃, in space group I4/mmm, lies 85 meV per atom below the crystal. That structure has a formation energy of −0.218 eV per atom and 14.2 Å³ per atom, and is listed with 4 atoms in its primitive cell. On its own mesh of k-points, that structure's gap is zero in r²SCAN.", "It has no gap, as the valence and conduction bands overlap, by at least 0.22 eV."]}, "run_times": {"relaxation_and_ground_state": ["The learned potential PET-OMat, first guess at the structure, which DFT may not use (16 atoms): 9 s on 4 vCPUs (Intel Xeon).", "r²SCAN single point, 12 runs (16 atoms): from 10 s (5×5×5 k-mesh, light settings) to 28 s (150 k-points, spin-polarised, light settings) on 4 vCPUs (AMD EPYC), summing to 3.4 min.", "r²SCAN single point, 22 runs (spin-polarised): from 6 s (16 atoms, 5×5×5 k-mesh, light settings) to 20 s (32 atoms, 5×5×5 k-mesh, light settings) on 16 vCPUs (AMD EPYC), summing to 4.8 min.", "r²SCAN relaxation, 4 runs (spin-polarised): from 12 s (16 atoms, 5×5×5 k-mesh, 5 steps) to 66 s (32 atoms, 75 k-points, 6 steps) on 16 vCPUs (AMD EPYC), summing to 1.8 min.", "r²SCAN single point, 3 runs (16 atoms, spin-polarised, light settings): from 16 s to 30 s (both of those: 5×5×5 k-mesh) on 16 vCPUs (AMD EPYC), summing to 72 s.", "r²SCAN single point with band energies, 2 runs (16 atoms, 320 k-points, spin-polarised): 18 s (bands at 23 k-points) and 27 s (bands at 176 k-points) on 16 vCPUs (AMD EPYC).", "Together these used 2.5 vCPU-hours."]}}